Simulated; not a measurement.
{"material": "amorphous SiO₂/largely crystalline HfO₂ with an oxide layer of 50% Be and 50% Ti", "family": "dipole layers between amorphous silica and largely crystalline hafnia", "design": {"dopant": "Ti", "codopant": "Be", "share": 50}, "added_cations_1e14_per_cm2": {"Be": 3.63, "Ti": 3.63}, "method": "Learned potentials made this structure. NEP89 quenched the two films, and PET-MAD relaxed them, and then, with every mass set to 25 u, melted the middle of the stack at 5000 K, held it at 3200 K for 4.5 ps, cooled it to 1400 K in 9 ps and then to 100 K, and relaxed it. r²SCAN at 500 eV (PAW, Γ point, dipole correction) then relaxed it for up to 12 steps, towards 0.12 eV/Å. Atoms tagged 0 stayed where the potentials put them, and those tagged 2 moved as one body. The undoped stacks' and crystalline oxides' values were calculated beforehand in the DFT code, with the same PAW files. A threshold shift is the vacuum step of a blank, which is the same stack with a layer of HfO₂, less this stack's.", "check_against_measurements": "This method missed its check: for six elements, differences between mean shifts were 0.32 V off, where 0.25 was allowed and predicting no change gives 0.44. That supports a large change's direction, and not its size. The other quantities are unchecked. No measured shift was compared for Be. Measured with Ti alone, in other stacks: about +0.25 V for 1 nm of its oxide (Maeng et al., Applied Physics Letters 96, 082905, 2010).", "limits": "There is no silicon channel, gate metal or fixed charge, and the layer was put at the interface by hand. The potentials have no explicit long-range electrostatics. PET-MAD's energies favour large dipoles more than r²SCAN's do, so it probably exaggerates differences between layers. The slab's free faces can set its gap. The melt's height is fixed by an assumed volume for each oxide, which the added thickness mostly repeats.", "note": "This is one small glass. Its step scatters from glass to glass by 0.6 to 1.2 V, depending on the layer, so only the mean of many is a prediction. A state's shares are as the DFT code divides it among the atoms, and another division would give other shares.", "zero_of_the_shifts": "The blank only adds HfO₂ to HfO₂, which should shift nothing, yet its vacuum step lies 0.26 ± 0.05 V from that of the stack with no layer, for an unknown cause. So the zero of these shifts is unsure by about that much, and those from the blank were mostly more negative than the measured ones.", "threshold_shift_of_all_cells_V": {"mean": 0.081, "standard_error": 0.068, "cells": 128, "mean_from_the_stack_with_no_layer": 0.345}, "r2SCAN": {"vacuum_step_hafnia_less_silica_eV": -2.185, "slab_gap_eV": 2.953, "highest_filled_state_shares": {"Si": 0.04, "O": 0.96, "Hf": 0.0, "Ti": 0.0, "Be": 0.0}, "lowest_empty_state_shares": {"Si": 0.0, "O": 0.22, "Hf": 0.08, "Ti": 0.69, "Be": 0.0}, "threshold_shift_V": 0.781, "largest_force_left_eV_per_angstrom": 0.067, "dopants": {"Be": {"effective_coordination_number": 3.25, "oxygen_bond_angstrom": 1.574, "share_of_its_oxygens_on_Si": 0.69, "share_of_its_oxygens_on_Hf": 0.31}, "Ti": {"effective_coordination_number": 3.9, "oxygen_bond_angstrom": 1.831, "share_of_its_oxygens_on_Si": 0.4, "share_of_its_oxygens_on_Hf": 0.4}}, "Si_O_Si_bridges": 39, "oxygens_on_one_Si": 18, "O_O_bonds": 0}, "structure_from_the_learned_potentials": {"cell_angstrom": [10.5, 10.5, 28.0], "elements": "Si O Si O O Si Si O Si O O O O Si O Si O O O O Si O Si O O Si Si Si O O O O Si O O Si O O O Si O O O Si O Si O O O O O O O Si Si O O O O O O O Si Si Si O Si O O Si O O O Hf O O O Hf Hf O Hf O O O O O O O O O O Hf O O O Hf O O O Hf O O O O O Hf O O O Hf O Hf O Hf Hf O Hf O O O O O Hf Hf O Hf Hf O O O Hf O Hf Hf O O Hf O O O Hf O Hf Hf Ti O O Be O O O O Be Ti O Be O O Ti O O Ti O Be", "tags": "00001100011011111111101000011110101011010100110101001100111000000000110012211121221212212221111111212211222122122122121112221111221221122122211111111111111111111111", "positions_angstrom": [[4.75, 7.036, 8.535], [2.42, 5.132, 5.789], [0.911, 1.338, 6.054], [9.968, 1.146, 5.285], [9.107, 7.377, 12.249], [7.221, 5.547, 9.197], [4.015, 5.354, 6.167], [6.361, 6.863, 8.745], [9.177, 10.267, 5.718], [10.407, 8.045, 9.972], [3.888, 9.93, 11.312], [8.077, 5.046, 7.888], [7.722, 0.768, 15.313], [4.062, 9.852, 12.903], [6.134, 4.587, 9.992], [10.465, 8.099, 11.634], [2.688, 4.645, 10.324], [8.398, 5.684, 10.307], [4.47, 0.291, 9.053], [2.184, 8.998, 9.179], [1.516, 4.753, 9.238], [4.184, 5.686, 7.776], [4.607, 6.756, 13.238], [8.884, 2.545, 8.0], [4.571, 6.675, 5.379], [6.017, 2.934, 6.142], [1.333, 4.062, 6.383], [8.276, 1.454, 10.637], [3.106, 6.08, 13.233], [6.066, 5.16, 16.807], [4.573, 8.353, 13.319], [9.097, 10.41, 7.358], [9.294, 4.441, 10.856], [2.568, 8.235, 5.398], [1.245, 7.347, 12.224], [8.727, 3.839, 7.026], [0.444, 5.804, 14.18], [6.897, 1.234, 9.766], [7.56, 3.459, 5.937], [5.174, 4.79, 15.441], [10.188, 4.301, 6.389], [9.662, 1.573, 16.704], [1.618, 2.688, 5.548], [0.97, 7.788, 8.751], [1.472, 6.286, 8.753], [9.157, 1.552, 15.137], [4.386, 8.223, 7.475], [7.969, 5.311, 14.709], [6.209, 0.022, 7.394], [9.525, 0.789, 9.785], [0.701, 8.116, 7.216], [10.209, 9.089, 5.197], [0.127, 4.338, 9.931], [3.698, 9.451, 9.742], [6.171, 10.5, 5.764], [0.667, 1.459, 7.654], [3.646, 4.437, 15.753], [4.566, 3.68, 12.07], [4.323, 7.888, 9.854], [5.818, 1.536, 5.302], [7.659, 10.104, 5.188], [1.819, 3.884, 7.904], [4.148, 8.184, 5.852], [5.887, 1.155, 8.503], [1.2, 8.951, 5.912], [4.926, 4.071, 5.749], [9.696, 1.158, 8.244], [5.078, 9.391, 5.262], [7.082, 4.136, 12.5], [5.862, 4.592, 11.611], [1.77, 10.483, 5.924], [5.759, 2.565, 7.712], [10.112, 0.686, 14.174], [4.256, 2.442, 22.388], [0.256, 9.445, 20.8], [1.106, 5.903, 17.208], [4.079, 4.029, 18.703], [2.757, 0.802, 17.442], [6.922, 7.692, 21.285], [9.055, 7.837, 14.902], [4.258, 5.94, 22.387], [3.113, 0.692, 22.81], [6.664, 0.686, 19.183], [5.555, 7.69, 22.757], [6.051, 3.473, 14.888], [0.258, 5.944, 20.799], [5.506, 9.444, 20.801], [9.686, 4.724, 12.404], [0.303, 4.192, 22.754], [8.032, 2.442, 20.996], [8.034, 5.942, 20.994], [2.568, 4.458, 17.439], [1.237, 4.202, 19.189], [6.606, 4.233, 19.195], [5.972, 10.369, 16.876], [2.189, 7.763, 17.135], [9.342, 0.7, 19.009], [8.724, 3.09, 14.836], [8.362, 4.192, 22.807], [10.255, 5.733, 18.712], [5.503, 2.443, 20.801], [3.114, 7.693, 22.809], [9.392, 7.53, 19.081], [8.78, 6.046, 17.144], [0.253, 2.441, 20.797], [9.508, 2.441, 22.384], [3.112, 4.192, 22.812], [1.489, 7.907, 19.092], [5.554, 4.191, 22.757], [9.51, 9.441, 22.388], [2.55, 10.161, 13.415], [9.507, 5.941, 22.384], [0.306, 0.693, 22.756], [7.977, 4.266, 16.555], [1.671, 4.192, 21.284], [2.784, 9.443, 20.997], [7.905, 0.652, 17.528], [5.506, 5.941, 20.8], [3.518, 9.253, 17.586], [6.938, 2.499, 17.213], [1.763, 0.009, 15.911], [8.364, 0.694, 22.812], [4.258, 9.442, 22.386], [6.921, 0.692, 21.286], [3.616, 6.386, 17.737], [5.246, 9.61, 18.625], [5.348, 5.821, 18.686], [1.835, 7.963, 14.937], [2.781, 2.443, 20.999], [2.785, 5.941, 20.997], [5.411, 2.479, 18.658], [5.554, 0.694, 22.759], [1.67, 0.691, 21.282], [10.256, 9.291, 18.852], [8.56, 3.036, 10.678], [8.033, 9.442, 21.003], [1.673, 7.692, 21.283], [1.38, 0.581, 18.991], [8.364, 7.689, 22.811], [0.305, 7.693, 22.755], [6.92, 4.192, 21.283], [4.334, 1.94, 16.704], [5.718, 1.326, 15.362], [0.129, 2.322, 18.606], [1.216, 9.685, 14.413], [5.3, 6.134, 14.568], [1.692, 2.589, 17.28], [1.654, 6.86, 13.663], [0.262, 8.594, 16.964], [6.048, 7.708, 18.94], [5.386, 6.146, 11.96], [8.334, 0.806, 12.09], [7.48, 3.967, 13.929], [9.21, 6.349, 13.73], [9.355, 3.893, 18.147], [0.463, 4.563, 13.22], [10.496, 9.546, 12.414], [8.36, 9.225, 17.514], [9.098, 7.81, 16.652], [4.144, 0.845, 19.0], [4.968, 0.398, 13.799], [2.964, 4.505, 12.096], [1.642, 3.686, 12.875], [9.529, 0.172, 12.753]]}, "structure_after_r2SCAN": {"cell_angstrom": [10.5, 10.5, 28.0], "elements": "Si O Si O O Si Si O Si O O O O Si O Si O O O O Si O Si O O Si Si Si O O O O Si O O Si O O O Si O O O Si O Si O O O O O O O Si Si O O O O O O O Si Si Si O Si O O Si O O O Hf O O O Hf Hf O Hf O O O O O O O O O O Hf O O O Hf O O O Hf O O O O O Hf O O O Hf O Hf O Hf Hf O Hf O O O O O Hf Hf O Hf Hf O O O Hf O Hf Hf O O Hf O O O Hf O Hf Hf Ti O O Be O O O O Be Ti O Be O O Ti O O Ti O Be", "tags": "00001100011011111111101000011110101011010100110101001100111000000000110012211121221212212221111111212211222122122122121112221111221221122122211111111111111111111111", "positions_angstrom": [[4.75, 7.036, 8.535], [2.42, 5.132, 5.789], [0.911, 1.338, 6.054], [9.968, 1.146, 5.285], [8.998, 7.28, 12.136], [7.186, 5.52, 9.166], [4.015, 5.354, 6.167], [6.361, 6.863, 8.745], [9.177, 10.267, 5.718], [10.357, 8.024, 9.926], [3.778, 9.963, 11.238], [8.077, 5.046, 7.888], [7.541, 0.691, 15.171], [3.922, 9.768, 12.806], [6.092, 4.514, 9.885], [10.354, 8.033, 11.573], [2.643, 4.593, 10.329], [8.335, 5.638, 10.299], [4.453, 0.292, 9.017], [2.154, 8.995, 9.158], [1.495, 4.753, 9.224], [4.184, 5.686, 7.776], [4.467, 6.66, 13.084], [8.884, 2.545, 8.0], [4.571, 6.675, 5.379], [6.017, 2.934, 6.142], [1.333, 4.062, 6.383], [8.248, 1.415, 10.609], [2.98, 5.952, 13.12], [5.892, 5.104, 16.666], [4.426, 8.255, 13.153], [9.097, 10.41, 7.358], [9.251, 4.393, 10.788], [2.568, 8.235, 5.398], [1.122, 7.3, 12.202], [8.727, 3.839, 7.026], [0.383, 5.656, 14.118], [6.869, 1.202, 9.768], [7.56, 3.459, 5.937], [5.024, 4.731, 15.292], [10.188, 4.301, 6.389], [9.452, 1.47, 16.593], [1.618, 2.688, 5.548], [0.97, 7.788, 8.751], [1.501, 6.296, 8.778], [8.981, 1.466, 15.019], [4.386, 8.223, 7.475], [7.873, 5.254, 14.578], [6.209, 0.022, 7.394], [9.516, 0.765, 9.782], [0.701, 8.116, 7.216], [10.209, 9.089, 5.197], [0.081, 4.348, 9.865], [3.672, 9.454, 9.678], [6.171, 10.5, 5.764], [0.667, 1.459, 7.654], [3.501, 4.348, 15.589], [4.537, 3.5, 11.961], [4.303, 7.895, 9.843], [5.818, 1.536, 5.302], [7.659, 10.104, 5.188], [1.819, 3.884, 7.904], [4.148, 8.184, 5.852], [5.887, 1.155, 8.503], [1.2, 8.951, 5.912], [4.926, 4.071, 5.749], [9.696, 1.158, 8.244], [5.078, 9.391, 5.262], [7.013, 4.081, 12.384], [5.78, 4.476, 11.49], [1.77, 10.483, 5.924], [5.759, 2.565, 7.712], [9.98, 0.619, 14.099], [3.955, 2.311, 22.222], [-0.045, 9.315, 20.634], [0.91, 5.763, 17.03], [3.836, 3.909, 18.535], [2.518, 0.683, 17.283], [6.621, 7.561, 21.119], [9.031, 7.776, 14.701], [3.958, 5.81, 22.221], [2.812, 0.562, 22.644], [6.412, 0.562, 19.023], [5.254, 7.56, 22.591], [5.935, 3.434, 14.762], [-0.043, 5.813, 20.633], [5.205, 9.314, 20.635], [9.644, 4.622, 12.344], [0.002, 4.061, 22.588], [7.731, 2.311, 20.83], [7.733, 5.811, 20.828], [2.356, 4.321, 17.244], [0.998, 4.082, 19.021], [6.344, 4.1, 19.035], [5.755, 10.273, 16.717], [1.973, 7.63, 16.99], [9.09, 0.586, 18.872], [8.572, 3.009, 14.721], [8.061, 4.061, 22.641], [10.053, 5.656, 18.536], [5.202, 2.312, 20.635], [2.813, 7.562, 22.643], [9.118, 7.417, 18.945], [8.605, 5.954, 16.974], [-0.048, 2.31, 20.631], [9.207, 2.31, 22.218], [2.811, 4.062, 22.646], [1.213, 7.732, 18.946], [5.253, 4.06, 22.591], [9.21, 9.31, 22.222], [2.404, 10.024, 13.328], [9.206, 5.81, 22.219], [0.005, 0.562, 22.59], [7.779, 4.171, 16.417], [1.37, 4.061, 21.118], [2.483, 9.312, 20.831], [7.679, 0.552, 17.388], [5.206, 5.811, 20.634], [3.28, 9.124, 17.456], [6.704, 2.39, 17.057], [1.529, -0.156, 15.784], [8.063, 0.563, 22.646], [3.957, 9.312, 22.22], [6.62, 0.561, 21.12], [3.398, 6.26, 17.571], [5.011, 9.486, 18.448], [5.105, 5.704, 18.526], [1.715, 7.824, 14.849], [2.48, 2.312, 20.833], [2.484, 5.81, 20.831], [5.157, 2.353, 18.493], [5.253, 0.563, 22.593], [1.37, 0.561, 21.116], [9.984, 9.164, 18.685], [8.538, 2.987, 10.624], [7.732, 9.312, 20.838], [1.372, 7.561, 21.117], [1.126, 0.458, 18.819], [8.063, 7.558, 22.645], [0.004, 7.563, 22.59], [6.619, 4.061, 21.117], [4.109, 1.834, 16.555], [5.542, 1.266, 15.242], [-0.109, 2.211, 18.44], [1.04, 9.516, 14.266], [5.173, 6.081, 14.428], [1.468, 2.467, 17.115], [1.547, 6.727, 13.59], [0.038, 8.434, 16.822], [5.81, 7.586, 18.804], [5.228, 6.009, 11.819], [8.245, 0.77, 12.059], [7.393, 3.913, 13.81], [9.163, 6.223, 13.592], [9.127, 3.798, 17.995], [0.405, 4.408, 13.18], [10.35, 9.466, 12.37], [8.157, 9.134, 17.315], [8.877, 7.708, 16.441], [3.896, 0.714, 18.838], [4.81, 0.312, 13.701], [2.923, 4.318, 12.072], [1.569, 3.514, 12.823], [9.423, 0.115, 12.702]]}, "run_times": ["melt and quench of 2 cells with the learned potential PET-MAD, 64 runs (164 atoms): 2,217 to 6,527 s each on 4 vCPUs (AMD EPYC, Intel Xeon).", "r²SCAN relaxation, 128 runs (164 atoms): 104 to 839 s each on 16 vCPUs (AMD EPYC, Intel Xeon).", "HSE06 single point, 4 runs (164 atoms): 380 to 562 s each on 16 vCPUs (AMD EPYC)."]}